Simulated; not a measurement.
{"formula": "Li4Be3(PO4)3Cl", "space_group": "P-43n", "property": "band gap under pressure", "method": {"name": "r²SCAN, from cells of slightly less and more volume with the shape and atoms relaxed, at 0 K", "program": "dft", "known_error": "In our tests of r²SCAN on nine mostly stiff crystals without moments, the gap's dE/d ln V was on average 1.0 eV from the measured one and its dE/dP 7 meV per GPa, though a soft crystal's error per GPa can be many times that."}, "notes": ["The remaining notes are on the crystal's structure and ground state.", "The gap in r²SCAN is typically 20 to 30% too narrow, by our tests."], "structure": {"cell": {"a": 8.013}, "sites": [["Li", "8e", 0.1745, 0.1745, 0.1745], ["Be", "6c", 0.25, 0.5, 0], ["P", "6d", 0.25, 0, 0.5], ["O", "24i", 0.085, 0.3649, 0.6434], ["Cl", "2a", 0, 0, 0]], "relaxed_in": "r²SCAN", "starting_structure": "a measured one from the Crystallography Open Database"}, "values": {"gap_slope_with_pressure_meV_per_GPa": 65.4, "gap_slope_with_log_volume_eV": -4.79, "least_direct_gap_slope_with_log_volume_eV": -4.79, "hydrostatic_bulk_modulus_GPa": 73.2}, "ground_state": {"method": "r²SCAN", "program": "dft", "energy_above_hull_meV_per_atom": 0, "band_gap_eV": 7.08, "magnetic_order": "none"}, "notes_on_the_results": {"notes": ["With 2% less and more volume (steps of 0.02 in ln V), and the shape and atoms relaxed, the pressure changes by +1.53 and −1.40 GPa, which is a bulk modulus of 73.2 GPa.", "The r²SCAN gap changes by +96 meV when squeezed and by −95 meV when stretched, so dE/d ln V is −4.79 eV and dE/dP is 65.4 meV per GPa.", "The gap stays direct, so the least direct gap has nearly the same slope."]}, "run_times": {"this_property": ["r²SCAN relaxation in a fixed cell, 3 runs (46 atoms, 5×5×5 k-mesh): from 23 s (3 steps) to 34 s (5 steps) on 16 vCPUs (AMD EPYC), summing to 86 s.", "r²SCAN single point with band energies, 3 runs (46 atoms, 3×3×3 k-mesh, bands at 16 k-points): 13 to 17 s each on 16 vCPUs (AMD EPYC), summing to 44 s.", "Together these used 35 vCPU-minutes."]}}